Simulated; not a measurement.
{"formula": "C2H4NaO6P", "space_group": "P2/c", "property": "one free layer's structure and bands, and the energy to peel it off the crystal", "method": {"name": "r²SCAN+rVV10, with HSE06 for the gap that is marked so", "program": "dft", "known_error": "In our tests its exfoliation energies lay within the wide scatter of measurements for three crystals and 35% under the one measurement for a fourth, the gaps of 11 monolayers were on average a fifth narrower than tunnelling spectra give on a substrate (which itself narrows them), and the ionisation energies of three dichalcogenides were within 0.15 eV of the usual values on a substrate, so that with the narrow gaps their affinities came out 0.4 to 0.6 eV too large, while wide-gap BN's ionisation energy was 1.5 eV too small. Those tests were all without HSE06."}, "notes": ["The layers touch through hydrogen atoms and may be held by hydrogen bonds, which hold none of the crystals in our tests.", "X lies along the layer's a, and Y along its b.", "The layer's values leave out spin–orbit coupling.", "The shortest contact between the crystal's layers is H–O.", "The layer was relaxed with about 14 Å of vacuum between its images, keeping its symmetry, and wasn't tested for distortions or unstable vibrations. Its cell is converged to about 0.3% by its stress, with any steps made between relaxations in fixed cells.", "The space group and the ground state are the bulk crystal's, as are the sizes of the errors in the later notes, though their warnings about the method hold for the layer too.", "The remaining notes are on the crystal's structure and ground state.", "The gap in r²SCAN+rVV10 is typically 20 to 30% too narrow, by our tests."], "caution": "Some of these results are doubtful; see the notes after them.", "values": {"exfoliation_energy_meV_per_Å2": 38.5, "exfoliation_energy_meV_per_atom": 54, "exfoliation_energy_without_relaxing_the_layer_meV_per_Å2": 51.1, "layer_band_gap_eV": 5.56, "layer_gap_is_direct": null, "layer_least_direct_gap_eV": 5.56, "layer_least_direct_gap_at": "X", "layer_band_gap_hse06_eV": 6.6, "layer_ionisation_energy_eV": 6.51, "layer_electron_affinity_eV": 0.96, "layer_magnetic_order": "none", "layer_thickness_between_outermost_nuclei_Å": 7.83, "layer_strain_when_freed_percent": 0.0, "layer_spacing_in_the_crystal_Å": 7.17, "shortest_contact_between_layers_Å": 1.54}, "structure": {"free_layer": {"layer_group_in_its_standard_setting": "p2/b11", "cell": {"a": 5.246, "b": 14.974, "gamma": 90.0}, "columns": ["element", "x", "y", "height_Å"], "atoms": [["Na", 0.0, 0.0, 0.0], ["Na", 0.0, 0.5, 0.0], ["Na", 0.3156, 0.25, 0.0], ["Na", 0.6844, 0.75, 0.0], ["H", 0.0829, 0.648, -3.916], ["H", 0.9171, 0.148, -3.916], ["H", 0.313, 0.843, -3.197], ["H", 0.687, 0.343, -3.197], ["H", 0.0932, 0.8601, -1.876], ["H", 0.9068, 0.3601, -1.876], ["H", 0.4936, 0.5414, -1.423], ["H", 0.5064, 0.0414, -1.423], ["H", 0.4936, 0.9586, 1.423], ["H", 0.5064, 0.4586, 1.423], ["H", 0.0932, 0.6399, 1.876], ["H", 0.9068, 0.1399, 1.876], ["H", 0.313, 0.657, 3.197], ["H", 0.687, 0.157, 3.197], ["H", 0.0829, 0.852, 3.916], ["H", 0.9171, 0.352, 3.916], ["C", 0.2908, 0.843, -2.105], ["C", 0.7092, 0.343, -2.105], ["C", 0.4695, 0.9133, -1.556], ["C", 0.5305, 0.4133, -1.556], ["C", 0.4695, 0.5867, 1.556], ["C", 0.5305, 0.0867, 1.556], ["C", 0.2908, 0.657, 2.105], ["C", 0.7092, 0.157, 2.105], ["P", 0.1752, 0.6741, -1.885], ["P", 0.8248, 0.1741, -1.885], ["P", 0.1752, 0.8259, 1.885], ["P", 0.8248, 0.3259, 1.885], ["O", 0.24, 0.6541, -3.426], ["O", 0.76, 0.1541, -3.426], ["O", 0.0981, 0.1961, -1.738], ["O", 0.9019, 0.6961, -1.738], ["O", 0.3706, 0.9936, -1.672], ["O", 0.6294, 0.4936, -1.672], ["O", 0.3554, 0.7585, -1.57], ["O", 0.6446, 0.2585, -1.57], ["O", 0.3191, 0.3971, -1.105], ["O", 0.6809, 0.8971, -1.105], ["O", 0.2836, 0.6008, -1.024], ["O", 0.7164, 0.1008, -1.024], ["O", 0.2836, 0.8992, 1.024], ["O", 0.7164, 0.3992, 1.024], ["O", 0.3191, 0.1029, 1.105], ["O", 0.6809, 0.6029, 1.105], ["O", 0.3554, 0.7415, 1.57], ["O", 0.6446, 0.2415, 1.57], ["O", 0.3706, 0.5064, 1.672], ["O", 0.6294, 0.0064, 1.672], ["O", 0.0981, 0.3039, 1.738], ["O", 0.9019, 0.8039, 1.738], ["O", 0.24, 0.8459, 3.426], ["O", 0.76, 0.3459, 3.426]], "relaxed_in": "r²SCAN+rVV10"}, "bulk_crystal": {"cell": {"a": 9.744, "b": 5.246, "c": 14.441, "beta": 130.31}, "sites": [["Na", "2a", 0, 0, 0], ["Na", "2f", 0.5, 0.3064, 0.25], ["H", "4g", 0.1062, 0.4783, 0.4555], ["H", "4g", 0.2436, 0.0966, 0.747], ["H", "4g", 0.2545, 0.3071, 0.8478], ["H", "4g", 0.4366, 0.2036, 0.4293], ["C", "4g", 0.1464, 0.4753, 0.68], ["C", "4g", 0.2746, 0.2916, 0.7815], ["P", "4g", 0.3817, 0.1853, 0.5558], ["O", "4g", 0.0187, 0.3844, 0.8927], ["O", "4g", 0.1896, 0.3168, 0.1677], ["O", "4g", 0.222, 0.2675, 0.5427], ["O", "4g", 0.348, 0.2687, 0.4388], ["O", "4g", 0.4343, 0.0906, 0.0866], ["O", "4g", 0.4537, 0.3571, 0.8347]], "relaxed_in": "r²SCAN+rVV10", "starting_structure": "a measured one from the Crystallography Open Database"}}, "ground_state": {"method": "r²SCAN+rVV10", "program": "dft", "energy_above_hull_meV_per_atom": 97, "magnetic_order": "none"}, "notes_on_the_results": {"notes": ["The layer changes its shape when it's freed, with atoms moving by up to 0.9 Å.", "The layer's gap comes out indirect, with its valence top at Γ and its conduction bottom at X, but by under 0.1 eV, too little for the method to settle.", "In HSE06, by the DFT code, at the same positions and without spin–orbit coupling, the layer's gap is 6.60 eV, direct or nearly so. The crystal's gap in HSE06 is 6.96 eV."]}, "run_times": {"this_property": ["r²SCAN+rVV10 single point, 24 runs (56 atoms): from 11 s (40 k-points) to 23 s (10 k-points, cell with vacuum) on 16 vCPUs (AMD EPYC), summing to 6.1 min.", "r²SCAN+rVV10 relaxation in a fixed cell, 8 runs (56 atoms): from 46 s (40 k-points, 14 steps) to 67 s (10 k-points, cell with vacuum, 11 steps) on 16 vCPUs (AMD EPYC), summing to 7.3 min.", "r²SCAN+rVV10 single point with band energies, 2 runs (56 atoms, 10 k-points, cell with vacuum): 41 s (bands at 20 k-points) and 61 s (bands at 45 k-points) on 16 vCPUs (AMD EPYC).", "HSE06 single point with band energies (56 atoms, 4 k-points, bands at 2 k-points, cell with vacuum): 43 s on 32 vCPUs (AMD EPYC).", "HSE06 single point with band energies (56 atoms, 12 k-points, bands at 3 k-points): 28 s on 16 vCPUs (AMD EPYC).", "Together these used 4.5 vCPU-hours."]}}